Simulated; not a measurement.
{"formula": "SrSnVF6", "space_group": "P-31c", "property": "Bader charges", "method": {"name": "r²SCAN+U (U = 1 eV on V), with Bader's analysis of the density", "program": "our DFT code", "known_error": "In our tests on over 100 crystals, our DFT code's and VASP's mean charges of an element differed by 0.01 e in the median, and by about 0.3 e at most, in perchlorates, where our DFT code's match a calculation with all the electrons."}, "notes": ["A Bader charge is not an oxidation state: in a salt it's usually smaller, and in an alloy it also counts how the atoms share the space.", "Our own script averages the atoms' charges, and gives any maximum of the density on a bond between two like atoms of a non-metal or metalloid to those atoms.", "The values leave out spin–orbit coupling.", "The remaining notes are on the crystal's structure and ground state.", "In our tests on five chlorides and bromides, the gap in r²SCAN with a U was up to 1.5 eV too narrow. We have tested no fluoride, whose gap may be several eV too narrow.", "r²SCAN+U can choose the wrong magnetic order, or give one to a crystal that really has none."], "caution": "The crystal's structure or ground state is in some doubt; see the notes after the results.", "values": {"mean_charges_e": {"Sr": 1.72, "Sn": 1.67, "V": 1.61, "F": -0.83}, "mean_basin_volumes_Å3": {"Sr": 17.7, "Sn": 20.6, "V": 10.7, "F": 15.8}}, "structure": {"cell": {"a": 6.027, "c": 9.13}, "sites": [["Sr", "2c", "1/3", "2/3", 0.25], ["Sn", "2b", 0, 0, 0], ["V", "2d", "2/3", "1/3", 0.25], ["F", "12i", 0.0412, 0.3671, 0.6297]], "relaxed_in": "r²SCAN+U (U = 1 eV on V)", "starting_structure": "a calculated one from the Alexandria database"}, "ground_state": {"method": "r²SCAN+U", "program": "our DFT code", "energy_above_hull_meV_per_atom": 162, "magnetic_order": "ferromagnetic", "kind_of_order_is_decided_in_this_method": false}, "notes_on_the_results": {"notes": ["The remaining notes are on the crystal's structure and ground state.", "The magnetic order is undecided, since the lowest states are too close to rank with confidence."]}, "run_times": {"this_property": ["Our DFT code, r²SCAN+U single point with Bader charges (18 atoms, 144 k-points, spin-polarised): 20 s on 16 vCPUs (AMD EPYC)."]}}